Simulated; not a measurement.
{"material": "amorphous Ta₄₅W₃₅Ti₂₀ oxide", "nominal_atomic_percent": {"O": 72.03, "Ta": 12.59, "Ti": 5.59, "W": 9.79}, "how_its_cells_were_made": "The learned potential PET-MAD-S 1.6 cooled 6 melts of about 101 atoms (starting temperature 4300 to 4500 K) at 95 to 99 K/ps, with its pressure corrected to DFT's, to 45% of their starting temperature, and then to 300 K in a few ps. VASP, in r²SCAN+rVV10 without spin, then relaxed each glass's atoms and volume at 0 K. Springs kept the hot anions from pairing. So fast a quench leaves more disorder than a real glass has, and the composition may really crystallise or unmix.", "cell": "Number 6 of 6. One cell's values scatter about the glass's.", "atoms_in_the_cell": {"O": 72, "Ta": 12, "Ti": 6, "W": 10}, "structure": {"method": "A learned potential's quench, last relaxed in r²SCAN+rVV10 by our DFT code.", "cubic_cell_side_angstrom": 11.286, "positions_angstrom": {"O": [[3.22, 10.29, 10.2], [5.49, 7.14, 1.8], [3.89, 5.0, 8.26], [1.5, 4.03, 9.36], [9.59, 10.95, 7.85], [5.36, 1.1, 10.24], [5.72, 0.87, 3.78], [2.78, 7.41, 6.09], [2.03, 3.2, 1.78], [3.22, 5.55, 3.32], [2.91, 8.35, 0.6], [0.39, 0.16, 9.43], [7.32, 5.36, 3.29], [9.91, 5.36, 10.0], [5.18, 8.02, 7.65], [3.28, 11.01, 3.07], [1.68, 1.78, 7.63], [7.62, 9.1, 7.93], [2.87, 7.49, 8.77], [0.91, 9.68, 3.91], [7.69, 10.52, 3.39], [7.72, 7.77, 3.87], [10.65, 2.76, 9.16], [0.11, 1.81, 0.36], [9.91, 9.23, 3.06], [1.7, 11.05, 0.92], [9.63, 10.76, 0.53], [10.4, 2.03, 6.19], [6.94, 3.8, 6.06], [9.75, 7.91, 11.05], [8.05, 8.45, 1.42], [8.35, 1.62, 10.6], [3.27, 8.1, 3.36], [0.04, 10.16, 6.17], [9.26, 1.08, 2.57], [8.76, 9.64, 5.56], [1.87, 9.8, 7.8], [9.36, 4.37, 7.44], [0.5, 8.88, 9.85], [9.3, 3.37, 1.39], [1.69, 1.02, 5.0], [4.01, 1.47, 1.39], [4.52, 5.21, 5.63], [5.4, 9.7, 3.1], [3.01, 5.71, 10.87], [7.39, 2.83, 3.11], [4.44, 10.43, 8.02], [5.64, 2.98, 8.21], [8.03, 5.7, 0.96], [2.51, 1.81, 10.42], [6.78, 0.07, 8.67], [9.34, 3.78, 4.51], [5.39, 7.83, 4.94], [8.01, 1.84, 7.68], [6.42, 10.36, 6.0], [10.66, 7.54, 5.24], [0.63, 4.24, 6.94], [6.55, 6.0, 7.7], [3.91, 2.83, 3.9], [0.63, 6.26, 8.89], [1.3, 3.63, 4.51], [7.35, 3.88, 9.93], [5.89, 9.12, 9.91], [8.45, 6.96, 9.0], [8.12, 1.16, 5.33], [10.3, 8.39, 7.98], [0.32, 8.84, 1.18], [4.89, 10.19, 0.82], [6.74, 0.82, 1.48], [6.41, 6.69, 10.24], [3.32, 9.91, 5.66], [9.99, 5.73, 2.76]], "Ta": [[9.59, 1.6, 0.72], [6.77, 9.28, 4.48], [5.53, 4.6, 7.13], [4.29, 8.54, 1.86], [0.01, 10.01, 8.2], [8.7, 3.14, 6.29], [7.88, 11.03, 7.13], [3.89, 6.82, 4.74], [8.01, 5.55, 10.39], [3.34, 8.73, 7.43], [0.84, 2.59, 6.16], [6.87, 2.01, 9.31]], "Ti": [[2.09, 1.53, 0.78], [7.29, 6.98, 2.25], [10.95, 4.44, 8.63], [10.46, 7.35, 9.44], [0.98, 1.88, 9.34], [1.63, 9.5, 11.26]], "W": [[9.79, 9.12, 1.19], [7.64, 1.13, 3.55], [8.84, 4.47, 2.88], [10.43, 9.17, 4.88], [6.68, 7.77, 8.69], [4.88, 10.65, 9.72], [2.65, 3.83, 3.34], [2.27, 10.7, 4.47], [2.49, 5.63, 9.26], [5.16, 0.3, 2.08]]}}, "density": {"method": "The volume that VASP's r²SCAN+rVV10 gave after the learned potential's quench.", "known_error": "It was 4% from the measured density (root mean square) in 45 oxide glasses and dense films.", "g_per_cm3": 6.29}, "thermal_conductivity": {"method": "Calculated by the harmonic theory of Allen and Feldman, in r²SCAN+rVV10 without spin, by our plane-wave PAW DFT code. That relaxed the cell's atoms again at its volume, to 0.003 eV/Å, and found its force constants by perturbation theory, at 500 eV and Γ. They were interpolated to 4×4×4 wavevectors, with the long-ranged forces of the Born charges. A mode's diffusivity sums its couplings to the others by the heat flux, and we gave that sum's delta function a Gaussian's standard deviation of 1.1 meV, which is four spacings of the lower half of the modes. The modes have Bose–Einstein statistics, and the structure is frozen at every temperature. Anharmonicity, the long free paths of sound waves, any electrons' heat and a film's interfaces are left out.", "known_error": "It usually reads low, and it failed its check on films. For about 55 bulk oxide glasses at room temperature, it gave a median 0.8 of the measured value, and 0.65 to 1.1 for eight in ten. About a quarter of those were measured as diffusivities, which we multiplied by our own heat capacities. For 19 oxide and nitride films the median was 0.8 too, but that range was 0.5 to 1.6, and it predicted the changes between one laboratory's films no better than assuming none. In–Zn and In–Ga–Zn oxides read 0.45 to 0.75, and no oxide of Hf or Zr could be checked. Other temperatures are nearly unchecked, and the cold values can be much lower still, as Si₃N₄'s was at 100 K.", "cautions": ["Some of these results are doubtful; see the notes after them."], "at_300_k_w_per_m_k": 0.631, "along_x_y_and_z_at_300_k_w_per_m_k": [0.637, 0.649, 0.606], "by_temperature_w_per_m_k": {"100 K": 0.33, "150 K": 0.442, "200 K": 0.524, "250 K": 0.585, "300 K": 0.631, "400 K": 0.692, "500 K": 0.729, "600 K": 0.752}, "notes_on_the_results": {"cautions": ["In this cell, some interpolated modes away from Γ are imaginary, and are left out."]}}, "dielectric_response": {"method": "Perturbation theory in r²SCAN+rVV10 by our DFT code, on a shifted 2×2×2 mesh, with the ions' part from the harmonic modes at Γ. One soft mode can dominate that part in a cell.", "known_error": "These weren't themselves checked against measurements. In 356 oxide cells both constants were a median 2% above those of a method in VASP, whose static constant erred by about 25% against measured oxides. That one was 1.6 to 1.8 times too high for five of nine films with much La or Zr, and only 0.4 to 0.6 of the four highest measured constants, those of Nb₂O₅, SrTa₂O₆, LaLuO₃ and a bismuth borate.", "electronic_dielectric_constant": 4.26, "static_dielectric_constant": 18.8, "mean_born_charges_e": {"O": -2.32, "Ta": 6.36, "Ti": 5.4, "W": 5.85}}, "run_times": ["r²SCAN+rVV10 relaxation, perturbation theory with a field and Allen–Feldman sums in our DFT code (100 atoms): 585 s on 16 vCPUs (AMD EPYC)."]}